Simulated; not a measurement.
{"formula": "Pt12Ga3Sn", "space_group": "P4/mmm", "property": "Bader charges", "method": {"name": "r²SCAN, with Bader's analysis of the density", "program": "our DFT code", "known_error": "In our tests on over 100 crystals, our DFT code's and VASP's mean charges of an element differed by 0.01 e in the median, and by about 0.3 e at most, in perchlorates, where our DFT code's match a calculation with all the electrons."}, "notes": ["Sites are numbered by element in the order of the structure's list, and are given only where an element's atoms differ by 0.05 e or more.", "A Bader charge is not an oxidation state: in a salt it's usually smaller, and in an alloy it also counts how the atoms share the space.", "Our own script averages the atoms' charges, and gives any maximum of the density on a bond between two like atoms of a non-metal or metalloid to those atoms.", "Electrons between the atoms, as in an electride, count as an atom's unless the density has a maximum there.", "The values leave out spin–orbit coupling."], "values": {"mean_charges_e": {"Pt": -0.35, "Ga": 0.99, "Sn": 1.24}, "charges_of_unlike_sites_e": {"Pt1": -0.32, "Pt2": -0.47, "Pt3": -0.31, "Pt4": -0.34, "Pt5": -0.36}, "mean_basin_volumes_Å3": {"Pt": 16.7, "Ga": 10.3, "Sn": 13.3}}, "structure": {"cell": {"a": 3.937, "c": 15.754}, "sites": [["Pt", "1a", 0, 0, 0], ["Pt", "1b", 0, 0, 0.5], ["Pt", "2g", 0, 0, 0.2461], ["Pt", "4i", 0, 0.5, 0.123], ["Pt", "4i", 0, 0.5, 0.3684], ["Ga", "1c", 0.5, 0.5, 0], ["Ga", "2h", 0.5, 0.5, 0.2443], ["Sn", "1d", 0.5, 0.5, 0.5]], "relaxed_in": "r²SCAN", "starting_structure": "a calculated one from the Alexandria database"}, "ground_state": {"method": "r²SCAN", "program": "our DFT code", "energy_above_hull_meV_per_atom": 12, "magnetic_order": "none"}, "run_times": {"this_property": ["Our DFT code, r²SCAN single point with Bader charges (16 atoms, 864 k-points): 26 s on 16 vCPUs (Intel Xeon)."]}}